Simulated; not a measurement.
{"formula": "LaSc2Ga4", "space_group": "Immm", "property": "Bader charges", "method": {"name": "r²SCAN, with Bader's analysis of the density", "program": "our DFT code", "known_error": "In our tests on over 100 crystals, our DFT code's and VASP's mean charges of an element differed by 0.01 e in the median, and by about 0.3 e at most, in perchlorates, where our DFT code's match a calculation with all the electrons."}, "notes": ["Sites are numbered by element in the order of the structure's list, and are given only where an element's atoms differ by 0.05 e or more.", "A Bader charge is not an oxidation state: in a salt it's usually smaller, and in an alloy it also counts how the atoms share the space.", "Our own script averages the atoms' charges, and gives any maximum of the density on a bond between two like atoms of a non-metal or metalloid to those atoms.", "Electrons between the atoms, as in an electride, count as an atom's unless the density has a maximum there."], "values": {"mean_charges_e": {"La": 1.42, "Sc": 1.52, "Ga": -1.11}, "charges_of_unlike_sites_e": {"Ga1": -0.92, "Ga2": -1.31}, "mean_basin_volumes_Å3": {"La": 22.8, "Sc": 13.4, "Ga": 25.7}}, "structure": {"cell": {"a": 4.088, "b": 4.226, "c": 17.629}, "sites": [["La", "2a", 0, 0, 0], ["Sc", "4j", 0.5, 0, 0.1858], ["Ga", "4i", 0, 0, 0.4274], ["Ga", "4j", 0.5, 0, 0.3455]], "relaxed_in": "r²SCAN", "starting_structure": "a calculated one from the Alexandria database"}, "ground_state": {"method": "r²SCAN", "program": "our DFT code", "energy_above_hull_meV_per_atom": 44, "magnetic_order": "none"}, "run_times": {"this_property": ["Our DFT code, r²SCAN single point with Bader charges (7 atoms, 576 k-points): 22 s on 4 vCPUs (AMD EPYC)."]}}